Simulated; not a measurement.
{"formula": "Ba3ZrF10", "space_group": "Cmcm", "property": "effective masses", "method": {"name": "r²SCAN without spin–orbit coupling or phonons, as the bare bands' conductivity masses, averaged over each edge's carriers at 300 K", "program": "The DFT code and BoltzTraP2 26.3.1"}, "notes": ["A carrier's mass is the harmonic mean over directions.", "The distance to the next band is the least at one k-point, among the states within 0.1 eV of the edge.", "A density-of-states mass gives the effective density of states at 300 K, and can lie under the conductivity mass where a band isn't parabolic.", "Coordinates of k are in the reciprocal axes of the conventional cell.", "The remaining notes are on the crystal's structure and ground state.", "The gap of a halide in r²SCAN is typically 25 to 35% too narrow, by our tests."], "caution": "Some of these results are doubtful; see the notes after them.", "structure": {"cell": {"a": 10.989, "b": 13.303, "c": 6.093}, "sites": [["Ba", "4c", 0, 0.1116, 0.25], ["Ba", "8g", 0.2139, 0.3882, 0.25], ["Zr", "4c", 0, 0.6795, 0.25], ["F", "8e", 0.1386, 0, 0], ["F", "8f", 0, 0.3979, 0.0404], ["F", "8g", 0.1628, 0.5955, 0.25], ["F", "16h", 0.1171, 0.2313, 0.5399]], "relaxed_in": "r²SCAN", "starting_structure": "a calculated one from the Materials Project"}, "values": {"electron_mass_mₑ": 17, "electron_masses_by_direction_mₑ": {"along c": 9.0, "along b": 27, "along a": 42}, "electron_density_of_states_mass_mₑ": 11, "effective_density_of_conduction_states_at_300_K_per_cm3": 9.6e+20, "conduction_bottom_at": "zone-boundary point k = (0, 1, 0)", "distance_to_the_next_conduction_band_eV": 0.0, "hole_mass_mₑ": 14, "hole_masses_by_direction_mₑ": {"along c": 8.5, "along a": 17, "along b": 31}, "hole_density_of_states_mass_mₑ": 12, "effective_density_of_valence_states_at_300_K_per_cm3": 1.1e+21, "valence_top_at": "zone-boundary point k = (0, 1, 0)", "distance_to_the_next_valence_band_eV": 0.0}, "ground_state": {"method": "r²SCAN", "program": "dft", "energy_above_hull_meV_per_atom": 3, "magnetic_order": "none"}, "notes_on_the_results": {"on_the_method": {"known_error": "We have no test on bands as narrow as its electrons' and holes', whose masses depend strongly on the functional, and whose real carriers often hop as small polarons."}}, "run_times": {"this_property": ["r²SCAN single point with band energies, 5 runs (28 atoms, 24 k-points): from 10 s (bands at 27 k-points) to 42 s (bands at 320 k-points) on 16 vCPUs (AMD EPYC), summing to 2.4 min.", "r²SCAN single point with band energies (28 atoms, 24 k-points, bands at 1 k-point): 16 s on 4 vCPUs (AMD EPYC).", "BoltzTraP2, band interpolation and Boltzmann transport (28 atoms, 17 bands, 236 irreducible k-points): 4 s on 4 vCPUs (Intel Xeon).", "Together these used 40 vCPU-minutes."]}}